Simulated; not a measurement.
{"formula": "Nd2(C3H2O6)3·6H2O", "space_group": "R32", "property": "dielectric response", "method": {"name": "r²SCAN perturbation theory for the field, and r²SCAN+rVV10 finite displacements for the vibrations, at 0 K", "program": "our DFT code", "known_error": "In our tests against measurements, in r²SCAN, electronic permittivities of main-group and closed-shell compounds were typically 4% too high (65 crystals), and static ones under 20 were 4% off (85, mostly measured at room temperature); in oxides with 4f in the core, three electronic ones were within 7% and four static ones under 30 were 1 to 22% off, but no tested crystal was molecular or hydrogen-bonded."}, "notes": ["Any group that turns in the real crystal, and would add to the static permittivity, is held here in one orientation.", "The indices and the reflectance, at normal incidence, hold well below the gap and above the vibrations, and the polarisability is by Clausius and Mossotti's relation. A single permittivity is a mean over directions, and the single index and the reflectance follow from the mean electronic permittivity. The principal indices are listed lowest first, and the birefringence is their spread.", "Tensors have x along a and y in the plane of a and b, and a Born tensor is that of the atom at its site's listed position, with a row for each direction of the field. An element's sites are numbered in the structure's order.", "The listed frequencies are harmonic, at Γ and transverse, with each degenerate set given once. Stability away from Γ wasn't calculated.", "The static permittivity is for a cell that keeps its shape, so it leaves out any part from a piezoelectric strain.", "The remaining notes are on the crystal's structure and ground state.", "Nd is calculated as trivalent, with its 4f electrons held in the core, so their moment and levels are left out. Its PAW file is pslibrary's, regenerated with an added f projector that was set by agreement with VASP.", "The gap in r²SCAN+rVV10 is usually too narrow, but the 4f levels that are left out, above all Pr's and Tb's, can really lie inside a wide gap, and make the real one narrower still."], "caution": "Some of these results are doubtful; see the notes after them.", "values": {"static_permittivity": 4.68, "electronic_permittivity": 2.37, "ionic_permittivity": 2.31, "refractive_index": 1.54, "principal_refractive_indices": [1.518, 1.549, 1.549], "birefringence": 0.032, "reflectance_below_the_gap": 0.045, "electronic_polarisability_Å3_per_formula_unit": 41.8, "static_permittivity_tensor": [[5.04, 0, 0], [0, 5.04, 0], [0, 0, 3.96]], "electronic_permittivity_tensor": [[2.4, 0, 0], [0, 2.4, 0], [0, 0, 2.3]], "born_charges_e": [{"site": "Nd", "mean": 3.88, "tensor": [[3.84, 0.15, 0], [-0.15, 3.84, 0], [0, 0, 3.95]]}, {"site": "H1", "mean": 0.82, "tensor": [[1.18, 0.45, -0.7], [0.56, 0.64, -0.53], [-0.44, -0.29, 0.62]]}, {"site": "H2", "mean": 0.55, "tensor": [[0.84, 0.14, 0.11], [0.14, 0.4, 0.11], [0.3, 0.15, 0.42]]}, {"site": "H3", "mean": 0.7, "tensor": [[0.36, 0.21, 0.09], [0.28, 1.02, 0.58], [0.2, 0.61, 0.71]]}, {"site": "C1", "mean": 1.03, "tensor": [[1.2, 0, 0], [0, 2.0, 0.32], [0, 0.47, -0.12]]}, {"site": "C2", "mean": 1.58, "tensor": [[0.59, 0.65, -0.38], [0.46, 2.75, 0.57], [-0.8, 0.52, 1.39]]}, {"site": "O1", "mean": -1.2, "tensor": [[-1.33, -0.11, 0.35], [-0.11, -1.04, -0.12], [0.38, -0.26, -1.24]]}, {"site": "O2", "mean": -1.47, "tensor": [[-1.76, 0.5, -0.88], [0.76, -1.4, 0.35], [-0.84, 0, -1.24]]}, {"site": "O3", "mean": -1.44, "tensor": [[-1.04, 0.55, -0.45], [0.75, -2.32, -0.08], [-0.47, -0.26, -0.97]]}, {"site": "O4", "mean": -1.34, "tensor": [[-2.14, -0.28, 0.1], [-0.01, -0.94, 0.35], [-0.17, 0.21, -0.94]]}], "infrared_active_frequencies_cm-1": [48, 67, 69, 94, 108, 110, 125, 134, 141, 153, 157, 163, 175, 189, 206, 209, 221, 228, 260, 261, 272, 304, 322, 326, 375, 385, 390, 450, 453, 465, 479, 504, 530, 591, 591, 631, 632, 635, 656, 669, 680, 697, 724, 737, 756, 825, 833, 836, 848, 864, 884, 887, 999, 999, 1122, 1145, 1163, 1340, 1349, 1403, 1404, 1430, 1455, 1621, 1630, 1651, 1664, 1665, 1673, 2928, 2939, 2979, 3302, 3320, 3325, 3589, 3592, 3594], "permittivity_that_each_adds": [0.23, 0.0, 0.01, 0.08, 0.01, 0.09, 0.04, 0.02, 0.07, 0.07, 0.02, 0.16, 0.01, 0.01, 0.18, 0.01, 0.13, 0.08, 0.01, 0.01, 0.09, 0.12, 0.0, 0.03, 0.01, 0.0, 0.0, 0.0, 0.02, 0.01, 0.13, 0.02, 0.04, 0.01, 0.0, 0.04, 0.0, 0.01, 0.0, 0.03, 0.03, 0.05, 0.0, 0.0, 0.0, 0.02, 0.0, 0.0, 0.0, 0.02, 0.02, 0.0, 0.0, 0.01, 0.06, 0.01, 0.0, 0.02, 0.0, 0.05, 0.01, 0.0, 0.01, 0.01, 0.02, 0.0, 0.0, 0.01, 0.04, 0.02, 0.02, 0.03, 0.0, 0.01, 0.02, 0.0, 0.01, 0.0], "other_optical_frequencies_cm-1": [88, 94, 142, 178, 186, 210, 252, 364, 418, 465, 505, 634, 644, 708, 762, 835, 889, 918, 1125, 1398, 1456, 1624, 1695, 2944, 3329, 3587], "highest_polar_longitudinal_frequency_cm-1": 3609}, "structure": {"cell": {"a": 9.672, "c": 20.684}, "sites": [["Nd", "6c", 0, 0, 0.2307], ["H", "18f", 0.0261, 0.8333, 0.6457], ["H", "18f", 0.089, 0.8424, 0.873], ["H", "18f", 0.0706, 0.5682, 0.7875], ["C", "9d", 0.4637, 0, 0], ["C", "18f", 0.0215, 0.3095, 0.3929], ["O", "18f", 0.0112, 0.8289, 0.1477], ["O", "18f", 0.0362, 0.2727, 0.7608], ["O", "18f", 0.0578, 0.4912, 0.2661], ["O", "18f", 0.0561, 0.8566, 0.3191]], "relaxed_in": "r²SCAN+rVV10", "starting_structure": "a measured one from the Crystallography Open Database"}, "ground_state": {"method": "r²SCAN+rVV10", "program": "our DFT code", "energy_above_hull_meV_per_atom": 69, "magnetic_order_without_4f_moments": "none"}, "notes_on_the_results": {"notes": ["Of the 2.31 that the ions add to the mean permittivity, 0.23 comes from the vibration at 48 cm⁻¹ (kinetic energy 91% O). The polar vibrations' mean frequency, weighted by what each adds and taken over inverse squares, is 123 cm⁻¹.", "The lowest optical vibration's kinetic energy is 91% O, and the highest one's 94% H.", "A proton lies in a short hydrogen bond, which harmonic vibrations describe poorly."]}, "run_times": {"this_property": ["Our DFT code, r²SCAN+rVV10 finite-difference Γ-point phonons with their ground state (53 atoms, 3×3×3 k-mesh): 73 min on 16 vCPUs (Intel Xeon).", "Our DFT code, r²SCAN DFPT permittivity and Born charges with their ground state (53 atoms, 3×3×3 k-mesh): 3.5 min on 16 vCPUs (AMD EPYC).", "Together these used 20 vCPU-hours."]}}